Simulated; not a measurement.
{"formula": "CsKBeH4", "space_group": "Cmcm", "property": "band gap", "method": {"name": "HSE06, without phonons or spin–orbit coupling, but for the values that name the coupling", "program": "dft", "known_error": "In our tests on crystals other than halides to which it gave 4 to 6 eV, HSE06 missed 14 measured band gaps by 0.4 eV on average, nearly always too narrow, and 28 edges of absorption by as much, either way."}, "notes": ["Coordinates of k are in the reciprocal axes of the conventional cell."], "structure": {"cell": {"a": 5.147, "b": 9.798, "c": 10.325}, "sites": [["Cs", "4a", 0, 0, 0], ["K", "4c", 0, 0.2885, 0.25], ["Be", "4c", 0, 0.6219, 0.25], ["H", "8f", 0, 0.2915, 0.6329], ["H", "8g", 0.2282, 0.5383, 0.25]], "relaxed_in": "r²SCAN", "starting_structure": "a calculated one from the Alexandria database"}, "values": {"band_gap_eV": 4.95, "gap_type": "direct", "valence_top_at": "zone-boundary point k = (0, 1, 0)", "conduction_bottom_at": "zone-boundary point k = (0, 1, 0)", "least_direct_gap_eV": 4.95, "band_gap_with_spin_orbit_eV": 4.95}, "ground_state": {"method": "r²SCAN", "program": "dft", "energy_above_hull_meV_per_atom": 46, "band_gap_eV": 4.27, "magnetic_order": "none"}, "notes_on_the_results": {"notes": ["Spin–orbit coupling doesn't change the gap in r²SCAN on this structure, and so is taken not to change HSE06's."]}, "run_times": {"this_property": ["HSE06 single point with band energies (14 atoms, 24 k-points, bands at 5 k-points): 8 s on 16 vCPUs (Intel Xeon).", "r²SCAN+SOC single point with band energies (14 atoms, 48 k-points, with a search for the band edges over many further k-points): 12 s on 16 vCPUs (Intel Xeon).", "Together these used 5.3 vCPU-minutes.", "Of these, the runs added for a study of the band edges with spin–orbit coupling (methods run: r²SCAN+SOC) used 3.2 vCPU-minutes.", "A calculation may also rest on runs that weren't added for it."]}}